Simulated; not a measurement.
{"formula": "NiIr2Zn5", "space_group": "I4/mmm", "property": "electric field gradients and quadrupole couplings", "method": {"name": "r²SCAN", "program": "our DFT code", "known_error": "These runs use our DFT code's usual PAW data, as the ground state did."}, "notes": ["The gradients are for atoms at rest. Vzz is the tensor's principal value of largest size. A coupling is the size of eQVzz/h, for the isotope's tabulated quadrupole moment Q (Stone, IAEA, INDC(NDS)-0833, 2021). A site's number counts its element's sites in the structure's order.", "Spin–orbit coupling is left out, which can move the gradients at and beside Ir. In our tests it moved some heavy elements' by next to nothing, and Bi's in Bi₂Se₃ by over half.", "The gradients are those of the magnetic state, whose order, uneven filling of the orbitals or slight distortion can give a site a gradient or an asymmetry that the structure's symmetry forbids. Where it makes a site's atoms differ, the largest is given. An NQR line leaves out the hyperfine field of that order, which would split it."], "caution": "Some of these results are doubtful; see the notes after them.", "values": {"sites": {"Ni": {"Vzz_1e21_V_per_m2": 1.9, "asymmetry": 0.0, "isotope": "61Ni", "quadrupole_coupling_size_MHz": 7.46, "highest_NQR_line_MHz": 3.73}, "Ir": {"Vzz_1e21_V_per_m2": 8.36, "asymmetry": 0.02, "Vzz_axis": "at right angles to c", "isotope": "191Ir", "quadrupole_coupling_size_MHz": 165, "highest_NQR_line_MHz": 82.5}, "Zn1": {"Vzz_1e21_V_per_m2": 3.69, "asymmetry": 0.0, "isotope": "67Zn", "quadrupole_coupling_size_MHz": 10.9, "highest_NQR_line_MHz": 3.26}, "Zn2": {"Vzz_1e21_V_per_m2": 6.43, "asymmetry": 0.6, "isotope": "67Zn", "quadrupole_coupling_size_MHz": 19.0, "highest_NQR_line_MHz": 5.36}}}, "structure": {"cell": {"a": 5.862, "c": 6.122}, "sites": [["Ni", "2a", 0, 0, 0], ["Ir", "4c", 0, 0.5, 0], ["Zn", "2b", 0, 0, 0.5], ["Zn", "8f", 0.25, 0.25, 0.25]], "relaxed_in": "r²SCAN", "starting_structure": "a calculated one from the Alexandria database"}, "ground_state": {"method": "r²SCAN", "program": "our DFT code", "energy_above_hull_meV_per_atom": 56, "magnetic_order": "ferromagnetic"}, "notes_on_the_results": {"notes": ["Among the atoms of Ir, Vzz lies along 2 different directions.", "By Löwdin's projections in our DFT code, Ir's d orbitals hold 8.56 electrons, and dxy + dx²−y² − (dxz + dyz)/2 − dz² is −0.09, with z along the axis of Vzz. These counts move charge from anions to cations, so they compare only between sites with like neighbours, and to about 0.03 electron. A positive imbalance makes Vzz more positive, but uneven p orbitals, which aren't counted, often outweigh it.", "The gradient at Ir is less sure than the known error says.", "The gradient at Ni is less sure than the known error says. In our repeats of gradients over 0.3 × 10²¹ V/m² that passed our other checks, our DFT code's and VASP's sizes differed by over a quarter at 17 of 48 sites of Ni, against 4% of the sites of most other elements.", "At Ni, Zn1 and Zn2, a coarser mesh of k-points may change the gradient by up to a quarter, or by 0.04 × 10²¹ V/m² where it is small.", "The remaining notes are on the crystal's structure and ground state.", "DFT often gives a metal weak moments that the real one lacks, so this one's may not be real."]}, "run_times": {"this_property": ["Our DFT code, r²SCAN single point with electric field gradients (8 atoms, 16×16×16 k-mesh, spin-polarised): 63 s on 16 vCPUs (Intel Xeon).", "Our DFT code, r²SCAN single point with electric field gradients on a coarser k-mesh as a check (8 atoms, 1,944 k-points, spin-polarised): 2.4 min on 4 vCPUs (Intel Xeon).", "Our DFT code, r²SCAN single point (8 atoms, 864 k-points, spin-polarised): 68 s on 4 vCPUs (AMD EPYC).", "Together these used 31 vCPU-minutes."]}}